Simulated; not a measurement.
{"formula": "ZrPt5Ga", "space_group": "P4/mmm", "property": "Bader charges", "method": {"name": "r²SCAN, with Bader's analysis of the density", "program": "our DFT code", "known_error": "In our tests on over 100 crystals, our DFT code's and VASP's mean charges of an element differed by 0.01 e in the median, and by about 0.3 e at most, in perchlorates, where our DFT code's match a calculation with all the electrons."}, "notes": ["A Bader charge is not an oxidation state: in a salt it's usually smaller, and in an alloy it also counts how the atoms share the space.", "Our own script averages the atoms' charges, and gives any maximum of the density on a bond between two like atoms of a non-metal or metalloid to those atoms.", "Electrons between the atoms, as in an electride, count as an atom's unless the density has a maximum there.", "The values leave out spin–orbit coupling."], "values": {"mean_charges_e": {"Zr": 1.97, "Pt": -0.56, "Ga": 0.84}, "mean_basin_volumes_Å3": {"Zr": 11.3, "Pt": 18.6, "Ga": 10.2}}, "structure": {"cell": {"a": 4.005, "c": 7.139}, "sites": [["Zr", "1a", 0, 0, 0], ["Pt", "1c", 0.5, 0.5, 0], ["Pt", "4i", 0, 0.5, 0.2808], ["Ga", "1d", 0.5, 0.5, 0.5]], "relaxed_in": "r²SCAN", "starting_structure": "a calculated one from the Alexandria database"}, "ground_state": {"method": "r²SCAN", "program": "our DFT code", "energy_above_hull_meV_per_atom": 0, "magnetic_order": "none"}, "run_times": {"this_property": ["Our DFT code, r²SCAN single point with Bader charges (7 atoms, 720 k-points): 21 s on 4 vCPUs (Intel Xeon)."]}}